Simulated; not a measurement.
{"formula": "Cs2Mg3NpF12", "space_group": "R-3m", "property": "magnetic ground state among collinear orders", "method": {"name": "r²SCAN+U (U = 1 eV on Np)", "program": "dft", "known_error": "Our tests don't give its error for the magnetic order of a compound of Np or Pu, and it can choose the wrong order, or give one to a crystal that really has none."}, "notes": ["The moments are spins alone, and a site's is that within a sphere whose radius is about 0.4 of its atom's shortest bond.", "The values with spin–orbit coupling rest on a further run, with no atom moved and the spins started along c. All the others leave it out. A small change in an actinide's spin doesn't show that the coupling matters little.", "The moments on neptunium are the spins alone, without the orbital moment, which opposes the spin and is usually as large or larger. The real moments on neptunium, and their order, may be quite different, or they may vanish.", "With spin–orbit coupling a gap in r²SCAN+U is usually too narrow, so it needn't be nearer the real one than the gap without."], "caution": "Some of these results are doubtful; see the notes after them.", "structure": {"cell": {"a": 7.426, "c": 18.59}, "sites": [["Cs", "6c", 0, 0, 0.3985], ["Mg", "9d", 0.5, 0, 0.5], ["Np", "3a", 0, 0, 0], ["F", "18h", 0.126, 0.874, 0.1691], ["F", "18h", 0.1491, 0.8509, 0.9437]], "relaxed_in": "r²SCAN+U (U = 1 eV on Np)", "starting_structure": "a calculated one from the Alexandria database"}, "values": {"magnetic_order": "ferromagnetic", "kind_of_order_is_decided_in_this_method": false, "net_moment_μB_per_formula_unit": 3.0, "magnetisation_T": 0.12, "site_moments_μB": {"Np": 2.59}, "with_spin_orbit": {"sizes_of_spin_moments_μB": {"Np": 2.47}, "net_spin_moment_μB_per_formula_unit": 2.87}, "without_it_on_the_same_k_points": {"sizes_of_spin_moments_μB": {"Np": 2.59}, "net_spin_moment_μB_per_formula_unit": 3.0}, "list_of_orders": [{"order": "spins opposed in none of the Np–Np pairs at 7.43 Å and all at 7.54 Å", "energy_meV_per_magnetic_atom": -0.4}, {"order": "spins opposed in 2/3 of the Np–Np pairs at 7.43 Å and 1/3 at 7.54 Å", "energy_meV_per_magnetic_atom": -0.2}, {"order": "spins opposed in 2/3 of the Np–Np pairs at 7.43 Å and 2/3 at 7.54 Å", "energy_meV_per_magnetic_atom": -0.1}, {"order": "parallel spins", "energy_meV_per_magnetic_atom": 0}]}, "ground_state": {"method": "r²SCAN+U", "program": "dft", "energy_above_hull_meV_per_atom": 29}, "notes_on_the_results": {"notes": ["By their coarse meshes of k-points, the list's energies can be several meV off.", "The magnetic order is undecided, since the lowest states are too close to rank with confidence. One of them has opposed spins and no net moment, and the values are for another. The spins lie 7.4 Å or more apart and hardly couple, so they would be paramagnetic at all but the lowest temperatures.", "This is the lowest state found from five collinear starts. The list's distances and energies, per Np, are from rougher runs with fewer k-points, on the structure relaxed from parallel spins. With the full k-points, and relaxed only where that promised a gain, the best other state lies within 0.1 meV per Np of it. The list leaves out the state without moments, which lies at +2844.", "The electrons with a U may settle in several states, and this is the lowest that a search found in this cell. A run that starts from free atoms' orbitals, with high parallel spins, ends instead in a metal. That lies 55 meV per atom above the lowest state that a search of the orbitals finds, with both on a starting guess that a learned potential had relaxed and DFT hadn't."]}}